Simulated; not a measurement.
{"formula": "W3Co20B6", "space_group": "Fm-3m", "property": "orbital make-up of the electronic states", "method": {"name": "r²SCAN, with Löwdin's projections of the states", "program": "our DFT code", "known_error": "In our tests on 61 crystals, our DFT code and VASP agreed within 0.05 eV on a centre and 1 point on a share nine times in ten, but another choice of orbitals often changes a share by 10 to 60% of itself, and typically moves a centre by 0.1 eV, or by 0.3 for an early metal's d and 0.7 for a metal's p."}, "notes": ["Our DFT code projects the states on free atoms' orbitals, made orthogonal by Löwdin's method, and our own script averages over energy, so counts and shares are approximate.", "A shell's centre is the mean energy of the middle 80% of its filled states, over all its element's atoms, and its marks are the means around their 10% and 90% points. Its count includes its share of the bonds, so a formally empty shell has one too.", "Energies are from the Fermi level, and states are counted down to −12 eV, or −17 for W 5d and B 2p. A shell may have gaps between its marks, so its centre is a mean and needn't be a level. Weight in a distant band can pull a mark far out, and the centre too.", "Densities of states are of both spins, and are converged to about 5%, except beside narrow peaks and in dips. Those at the Fermi level are averaged over about 0.1 eV, so beside a steep edge they take in its tail.", "The rest of the states lies in shells that aren't named, such as most elements' outer s, or in no orbital, as between the atoms. Most metals' empty p shells aren't projected on, so their neighbours' counts and shares take in part of that weight.", "These states are calculated without spin–orbit coupling, which would split W 5d.", "The remaining notes are on the crystal's structure and ground state.", "r²SCAN puts the magnetic metals Cr, Fe and Co too low in energy beside many of their compounds, so one that has been made can seem unstable, most of all where that element is among its competing phases.", "r²SCAN can give a metal moments that are too large, or that the real one lacks, and can choose the wrong order."], "values": {"filled_shells": {"W 5d": {"electrons_per_atom": 4.9, "centre_eV": -3.63, "lower_mark_eV": -6.0, "upper_mark_eV": -1.1}, "Co 3d": {"electrons_per_atom": 7.8, "centre_eV": -2.6, "lower_mark_eV": -4.9, "upper_mark_eV": -0.7}, "B 2p": {"electrons_per_atom": 2.8, "centre_eV": -4.79, "lower_mark_eV": -7.0, "upper_mark_eV": -2.1}}, "states_at_the_fermi_level_per_eV_per_atom": 0.78, "mean_states_per_eV_per_atom_in_ranges_from_the_fermi_level": {"−1.5 to 0 eV": 1.03, "−0.3 to 0 eV": 0.71, "0 to 0.3 eV": 0.88, "0 to 1.5 eV": 0.76}, "shares_at_the_fermi_level_percent": {"Co 3d": 81, "W 5d": 9, "B 2p": 4, "the rest": 6}, "states_at_the_fermi_level_per_eV_per_atom_of_its_element": {"W 5d": 0.65, "Co 3d": 0.93, "B 2p": 0.14}}, "structure": {"cell": {"a": 10.437}, "sites": [["W", "4a", 0, 0, 0], ["W", "8c", 0.25, 0.25, 0.25], ["Co", "32f", 0.3823, 0.3823, 0.3823], ["Co", "48h", 0, 0.172, 0.172], ["B", "24e", 0.2722, 0, 0]], "relaxed_in": "r²SCAN", "starting_structure": "a calculated one from the Alexandria database"}, "ground_state": {"method": "r²SCAN", "program": "our DFT code", "energy_above_hull_meV_per_atom": 60, "magnetic_order": "ferromagnetic"}, "notes_on_the_results": {"notes": ["Within 1.5 eV of the Fermi level the density of states, per eV and atom and averaged over about 0.1 eV, is highest (1.47) at −1.30 eV. Within 1.5 eV of the Fermi level it is lowest (0.40) at +0.45 eV."]}, "run_times": {"this_property": ["Our DFT code, r²SCAN single point with density of states (29 atoms, 6×6×6 k-mesh, 11×11×11 k-mesh for the density of states, spin-polarised): 1.9 min on 16 vCPUs (Intel Xeon)."]}}